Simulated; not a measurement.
{"material": "amorphous Sm₀.₇Si₀.₃O₁.₆₅ on GaN", "family": "amorphous insulators on GaN and silicon carbide", "design": {"channel": "GaN", "host": "Sm", "guest": "Si", "share": 0.3, "nitrogen": 0}, "what": "one periodic stack of amorphous Sm₀.₇Si₀.₃O₁.₆₅ and GaN(0001), with two interfaces", "formula": "Ga120Sm28H18N120O75Si12", "method": "Quenched from the melt with the learned potential PET-MAD, and partly relaxed in r²SCAN (our DFT code) with the channel's inner planes held. The barriers use this stack's line-up, HSE06 edges for the channel, and dielectric-dependent PBE0 edges for the vibrating glass. The channel is two mirrored halves, whose backs are capped with hydrogen and face each other across a gap.", "check_against_measurements": {"summary": "Barriers for holes were compared with 18 photoemission values from three groups, mostly of simple oxides on GaN. A change of insulator within one group's values was 0.63 eV off, against 1.03 eV for predicting no change, but among the metal oxides alone it was hardly better than predicting no change. Barriers for electrons failed the same check (1.6 eV off, no better than no change), and oxynitrides, the interface's own dipole and the other properties are unchecked.", "properties": {"barrier for holes": {"bar": "missed, with an error in a change of 0.63 eV, where 0.5 was allowed and predicting no change gives 1.03", "least_change_taken_as_resolved": "0.65 eV"}}, "failed": {"barrier for electrons": "an error in a change of 1.63 eV, against a bar of 0.50 and 1.60 for predicting no change"}}, "known_limit": "Against 12 measured cases on GaN and SiC, ten of this method's conduction edges were within about 0.8 eV, as often high as low. MgO's was about 3 eV too low, and that of an oxide of Al and Ti 1.5 eV too high. So a change in the barrier for electrons between insulators was no better than predicting none. Where our DFT code holds a lanthanide's 4f shell in the core, it uses pslibrary's PAW files with an added f projector. That projector was set by agreement with VASP, so a repeat in VASP isn't wholly independent.", "caveats": ["The learned potential treated Sm as Y. DFT has Sm with its 4f shell in the core, so the edges leave out any 4f levels.", "By our own rule, a cell is partly crystallised if its cations' strongest Bragg peak is over half a perfect crystal's. Glassy ones have 0.15 to 0.4 of it, and some lie between.", "The hybrid's gaps of these glasses can miss those of real films by about 2 eV either way. Silica's is 9.9 eV against a measured 8.9 (Afanas'ev and Stesmans, 2000), and MgO's barriers on GaN are 2.3 eV for holes and 0.1 for electrons, against a measured 1.2 and 2.8 (Supardan and colleagues, 2019)."], "quench_ps": 13.8, "partly_crystallised": false, "strongest_bragg_peak_of_the_cations": 0.217, "barriers_ev": {"electrons": 1.405, "holes": 1.545}, "r2scan_gap_at_one_k_point_ev": 2.241, "largest_force_left_ev_angstrom": 0.091, "structure_from_learned_potential": {"lattice_angstrom": [[9.567, 5.524, 0.0], [-9.567, 5.524, 0.0], [0.0, 0.0, 45.876]], "sites_fractional": [["Ga", 0.0183, 0.5092, 0.6105], ["Ga", 0.1694, 0.8391, 0.6123], ["Ga", 0.0016, 0.0044, 0.6133], ["Ga", 0.1711, 0.3349, 0.6095], ["Ga", 0.3409, 0.6665, 0.6074], ["Ga", 0.3437, 0.1737, 0.6131], ["Ga", 0.5042, 0.5002, 0.6129], ["Ga", 0.6681, 0.8366, 0.6128], ["Ga", 0.4923, 0.9928, 0.6117], ["Ga", 0.6724, 0.3347, 0.6135], ["Ga", 0.8369, 0.6694, 0.6134], ["Ga", 0.835, 0.1691, 0.6101], ["N", 0.1783, 0.6782, 0.5961], ["N", 0.3341, 0.0047, 0.5975], ["N", 0.1715, 0.1669, 0.5986], ["N", 0.3385, 0.4977, 0.5958], ["N", 0.5054, 0.8353, 0.5963], ["N", 0.5081, 0.3378, 0.5982], ["N", 0.669, 0.6682, 0.5991], ["N", 0.8366, 0.0015, 0.5976], ["N", 0.6632, 0.1642, 0.5984], ["N", 0.842, 0.5032, 0.5991], ["N", 0.0012, 0.8369, 0.5987], ["N", 0.0046, 0.3358, 0.5969], ["Ga", 0.1679, 0.6687, 0.5543], ["Ga", 0.3334, 0.0006, 0.5553], ["Ga", 0.1673, 0.1657, 0.5556], ["Ga", 0.3344, 0.4992, 0.5541], ["Ga", 0.5017, 0.8346, 0.5544], ["Ga", 0.5011, 0.3339, 0.5556], ["Ga", 0.6668, 0.6668, 0.556], ["Ga", 0.8339, 0.9996, 0.5553], ["Ga", 0.6655, 0.1664, 0.5556], ["Ga", 0.834, 0.5004, 0.556], ["Ga", 1.0, 0.8338, 0.5558], ["Ga", 0.0004, 0.3337, 0.5546], ["N", 0.0, 0.5, 0.541], ["N", 0.1667, 0.8333, 0.541], ["N", 0.0, 0.0, 0.541], ["N", 0.1667, 0.3333, 0.541], ["N", 0.3333, 0.6667, 0.541], ["N", 0.3333, 0.1667, 0.541], ["N", 0.5, 0.5, 0.541], ["N", 0.6667, 0.8333, 0.541], ["N", 0.5, 0.0, 0.541], ["N", 0.6667, 0.3333, 0.541], ["N", 0.8333, 0.6667, 0.541], ["N", 0.8333, 0.1667, 0.541], ["Ga", 0.0, 0.5, 0.4984], ["Ga", 0.1667, 0.8333, 0.4984], ["Ga", 0.0, 0.0, 0.4984], ["Ga", 0.1667, 0.3333, 0.4984], ["Ga", 0.3333, 0.6667, 0.4984], ["Ga", 0.3333, 0.1667, 0.4984], ["Ga", 0.5, 0.5, 0.4984], ["Ga", 0.6667, 0.8333, 0.4984], ["Ga", 0.5, 0.0, 0.4984], ["Ga", 0.6667, 0.3333, 0.4984], ["Ga", 0.8333, 0.6667, 0.4984], ["Ga", 0.8333, 0.1667, 0.4984], ["N", 0.1667, 0.6667, 0.4844], ["N", 0.3333, 1.0, 0.4844], ["N", 0.1667, 0.1667, 0.4844], ["N", 0.3333, 0.5, 0.4844], ["N", 0.5, 0.8333, 0.4844], ["N", 0.5, 0.3333, 0.4844], ["N", 0.6667, 0.6667, 0.4844], ["N", 0.8333, 1.0, 0.4844], ["N", 0.6667, 0.1667, 0.4844], ["N", 0.8333, 0.5, 0.4844], ["N", 0.0, 0.8333, 0.4844], ["N", 1.0, 0.3333, 0.4844], ["Ga", 0.1667, 0.6667, 0.4418], ["Ga", 0.3333, 1.0, 0.4418], ["Ga", 0.1667, 0.1667, 0.4418], ["Ga", 0.3333, 0.5, 0.4418], ["Ga", 0.5, 0.8333, 0.4418], ["Ga", 0.5, 0.3333, 0.4418], ["Ga", 0.6667, 0.6667, 0.4418], ["Ga", 0.8333, 1.0, 0.4418], ["Ga", 0.6667, 0.1667, 0.4418], ["Ga", 0.8333, 0.5, 0.4418], ["Ga", 0.0, 0.8333, 0.4418], ["Ga", 1.0, 0.3333, 0.4418], ["N", 0.0, 0.5, 0.4278], ["N", 0.1667, 0.8333, 0.4278], ["N", 0.0, 0.0, 0.4278], ["N", 0.1667, 0.3333, 0.4278], ["N", 0.3333, 0.6667, 0.4278], ["N", 0.3333, 0.1667, 0.4278], ["N", 0.5, 0.5, 0.4278], ["N", 0.6667, 0.8333, 0.4278], ["N", 0.5, 0.0, 0.4278], ["N", 0.6667, 0.3333, 0.4278], ["N", 0.8333, 0.6667, 0.4278], ["N", 0.8333, 0.1667, 0.4278], ["Ga", 0.0, 0.5, 0.3851], ["Ga", 0.1667, 0.8333, 0.3851], ["Ga", 0.0, 0.0, 0.3851], ["Ga", 0.1667, 0.3333, 0.3851], ["Ga", 0.3333, 0.6667, 0.3851], ["Ga", 0.3333, 0.1667, 0.3851], ["Ga", 0.5, 0.5, 0.3851], ["Ga", 0.6667, 0.8333, 0.3851], ["Ga", 0.5, 0.0, 0.3851], ["Ga", 0.6667, 0.3333, 0.3851], ["Ga", 0.8333, 0.6667, 0.3851], ["Ga", 0.8333, 0.1667, 0.3851], ["N", 0.1667, 0.6667, 0.3712], ["N", 0.3333, 1.0, 0.3712], ["N", 0.1667, 0.1667, 0.3712], ["N", 0.3333, 0.5, 0.3712], ["N", 0.5, 0.8333, 0.3712], ["N", 0.5, 0.3333, 0.3712], ["N", 0.6667, 0.6667, 0.3712], ["N", 0.8333, 1.0, 0.3712], ["N", 0.6667, 0.1667, 0.3712], ["N", 0.8333, 0.5, 0.3712], ["N", 0.0, 0.8333, 0.3712], ["N", 1.0, 0.3333, 0.3712], ["H", 0.3333, 1.0, 0.349], ["H", 0.1667, 0.1667, 0.349], ["H", 0.3333, 0.5, 0.349], ["H", 0.5, 0.8333, 0.349], ["H", 0.6667, 0.6667, 0.349], ["H", 0.6667, 0.1667, 0.349], ["H", 0.8333, 0.5, 0.349], ["H", 0.0, 0.8333, 0.349], ["H", 1.0, 0.3333, 0.349], ["Ga", 0.9998, 0.4961, 0.9979], ["Ga", 0.1651, 0.8281, 0.0005], ["Ga", 0.9995, 0.9959, 0.9992], ["Ga", 0.1676, 0.3303, 0.0009], ["Ga", 0.3338, 0.6627, 0.0011], ["Ga", 0.3325, 0.1626, 0.0033], ["Ga", 0.4978, 0.4961, 0.0004], ["Ga", 0.6692, 0.8298, 0.9971], ["Ga", 0.4985, 0.9977, 0.0034], ["Ga", 0.6692, 0.3286, 0.9989], ["Ga", 0.8337, 0.6603, 0.9993], ["Ga", 0.8284, 0.1564, 0.0005], ["N", 0.1658, 0.6624, 0.0135], ["N", 0.3298, 0.994, 0.0158], ["N", 0.1645, 0.163, 0.0143], ["N", 0.3332, 0.4955, 0.0153], ["N", 0.5031, 0.8305, 0.0133], ["N", 0.5013, 0.3311, 0.0136], ["N", 0.666, 0.6626, 0.0127], ["N", 0.8327, 0.9921, 0.0141], ["N", 0.6653, 0.1637, 0.015], ["N", 0.8348, 0.4958, 0.0137], ["N", 0.9993, 0.8287, 0.0135], ["N", 0.9986, 0.3285, 0.0128], ["Ga", 0.166, 0.6658, 0.0563], ["Ga", 0.3324, 0.9986, 0.0577], ["Ga", 0.1655, 0.166, 0.0568], ["Ga", 0.3335, 0.4992, 0.0571], ["Ga", 0.5013, 0.8326, 0.0563], ["Ga", 0.5013, 0.3339, 0.0565], ["Ga", 0.667, 0.6669, 0.0558], ["Ga", 0.833, 0.9985, 0.0563], ["Ga", 0.6671, 0.1673, 0.057], ["Ga", 0.8339, 0.4996, 0.056], ["Ga", 0.9998, 0.8328, 0.0562], ["Ga", 0.9997, 0.3332, 0.0559], ["N", 0.0, 0.5, 0.0706], ["N", 0.1667, 0.8333, 0.0706], ["N", 0.0, 0.0, 0.0706], ["N", 0.1667, 0.3333, 0.0706], ["N", 0.3333, 0.6667, 0.0706], ["N", 0.3333, 0.1667, 0.0706], ["N", 0.5, 0.5, 0.0706], ["N", 0.6667, 0.8333, 0.0706], ["N", 0.5, 0.0, 0.0706], ["N", 0.6667, 0.3333, 0.0706], ["N", 0.8333, 0.6667, 0.0706], ["N", 0.8333, 0.1667, 0.0706], ["Ga", 0.0, 0.5, 0.1132], ["Ga", 0.1667, 0.8333, 0.1132], ["Ga", 0.0, 0.0, 0.1132], ["Ga", 0.1667, 0.3333, 0.1132], ["Ga", 0.3333, 0.6667, 0.1132], ["Ga", 0.3333, 0.1667, 0.1132], ["Ga", 0.5, 0.5, 0.1132], ["Ga", 0.6667, 0.8333, 0.1132], ["Ga", 0.5, 0.0, 0.1132], ["Ga", 0.6667, 0.3333, 0.1132], ["Ga", 0.8333, 0.6667, 0.1132], ["Ga", 0.8333, 0.1667, 0.1132], ["N", 0.1667, 0.6667, 0.1272], ["N", 0.3333, 1.0, 0.1272], ["N", 0.1667, 0.1667, 0.1272], ["N", 0.3333, 0.5, 0.1272], ["N", 0.5, 0.8333, 0.1272], ["N", 0.5, 0.3333, 0.1272], ["N", 0.6667, 0.6667, 0.1272], ["N", 0.8333, 1.0, 0.1272], ["N", 0.6667, 0.1667, 0.1272], ["N", 0.8333, 0.5, 0.1272], ["N", 0.0, 0.8333, 0.1272], ["N", 1.0, 0.3333, 0.1272], ["Ga", 0.1667, 0.6667, 0.1698], ["Ga", 0.3333, 1.0, 0.1698], ["Ga", 0.1667, 0.1667, 0.1698], ["Ga", 0.3333, 0.5, 0.1698], ["Ga", 0.5, 0.8333, 0.1698], ["Ga", 0.5, 0.3333, 0.1698], ["Ga", 0.6667, 0.6667, 0.1698], ["Ga", 0.8333, 1.0, 0.1698], ["Ga", 0.6667, 0.1667, 0.1698], ["Ga", 0.8333, 0.5, 0.1698], ["Ga", 0.0, 0.8333, 0.1698], ["Ga", 1.0, 0.3333, 0.1698], ["N", 0.0, 0.5, 0.1838], ["N", 0.1667, 0.8333, 0.1838], ["N", 0.0, 0.0, 0.1838], ["N", 0.1667, 0.3333, 0.1838], ["N", 0.3333, 0.6667, 0.1838], ["N", 0.3333, 0.1667, 0.1838], ["N", 0.5, 0.5, 0.1838], ["N", 0.6667, 0.8333, 0.1838], ["N", 0.5, 0.0, 0.1838], ["N", 0.6667, 0.3333, 0.1838], ["N", 0.8333, 0.6667, 0.1838], ["N", 0.8333, 0.1667, 0.1838], ["Ga", 0.0, 0.5, 0.2265], ["Ga", 0.1667, 0.8333, 0.2265], ["Ga", 0.0, 0.0, 0.2265], ["Ga", 0.1667, 0.3333, 0.2265], ["Ga", 0.3333, 0.6667, 0.2265], ["Ga", 0.3333, 0.1667, 0.2265], ["Ga", 0.5, 0.5, 0.2265], ["Ga", 0.6667, 0.8333, 0.2265], ["Ga", 0.5, 0.0, 0.2265], ["Ga", 0.6667, 0.3333, 0.2265], ["Ga", 0.8333, 0.6667, 0.2265], ["Ga", 0.8333, 0.1667, 0.2265], ["N", 0.1667, 0.6667, 0.2404], ["N", 0.3333, 1.0, 0.2404], ["N", 0.1667, 0.1667, 0.2404], ["N", 0.3333, 0.5, 0.2404], ["N", 0.5, 0.8333, 0.2404], ["N", 0.5, 0.3333, 0.2404], ["N", 0.6667, 0.6667, 0.2404], ["N", 0.8333, 1.0, 0.2404], ["N", 0.6667, 0.1667, 0.2404], ["N", 0.8333, 0.5, 0.2404], ["N", 0.0, 0.8333, 0.2404], ["N", 1.0, 0.3333, 0.2404], ["H", 0.3333, 1.0, 0.2626], ["H", 0.1667, 0.1667, 0.2626], ["H", 0.3333, 0.5, 0.2626], ["H", 0.5, 0.8333, 0.2626], ["H", 0.6667, 0.6667, 0.2626], ["H", 0.6667, 0.1667, 0.2626], ["H", 0.8333, 0.5, 0.2626], ["H", 0.0, 0.8333, 0.2626], ["H", 1.0, 0.3333, 0.2626], ["O", 0.3167, 0.5024, 0.9135], ["O", 0.0218, 0.0377, 0.8509], ["O", 0.8158, 0.0228, 0.7011], ["O", 0.7147, 0.1556, 0.9085], ["O", 0.4985, 0.5257, 0.8673], ["Sm", 0.8872, 0.959, 0.8086], ["O", 0.1863, 0.4663, 0.7673], ["O", 0.8355, 0.1732, 0.6496], ["O", 0.9962, 0.7933, 0.8491], ["O", 0.2899, 0.2644, 0.8889], ["O", 0.0067, 0.0205, 0.6549], ["O", 0.3657, 0.1837, 0.6535], ["Sm", 0.6985, 0.557, 0.7444], ["Si", 0.0624, 0.7635, 0.7257], ["O", 0.3381, 0.6339, 0.9622], ["Si", 0.9789, 0.9056, 0.8718], ["Sm", 0.0982, 0.2515, 0.8672], ["O", 0.1922, 0.3537, 0.6504], ["O", 0.1797, 0.6939, 0.8825], ["O", 0.4714, 0.4821, 0.6538], ["Sm", 0.0168, 0.5187, 0.7684], ["O", 0.5281, 0.0492, 0.8531], ["O", 0.9233, 0.3501, 0.6987], ["Si", 0.8975, 0.2349, 0.8198], ["O", 0.1976, 0.4702, 0.8476], ["Sm", 0.2652, 0.4065, 0.8045], ["Sm", 0.7288, 0.6185, 0.8608], ["O", 0.8147, 0.8351, 0.8804], ["O", 0.8404, 0.3265, 0.7526], ["Si", 0.335, 0.4948, 0.6624], ["O", 0.607, 0.2391, 0.8113], ["O", 0.7493, 0.4954, 0.7861], ["O", 0.2016, 0.3443, 0.96], ["O", 0.9007, 0.2703, 0.8543], ["O", 0.3033, 0.5131, 0.6959], ["Sm", 0.8487, 0.8277, 0.9321], ["O", 0.6789, 0.8305, 0.9561], ["O", 0.2059, 0.8601, 0.7451], ["O", 0.376, 0.2955, 0.8362], ["O", 0.6733, 0.8545, 0.6527], ["O", 0.8404, 0.6734, 0.654], ["Sm", 0.3412, 0.9191, 0.878], ["Si", 0.4296, 0.3536, 0.8696], ["Si", 0.7908, 0.3142, 0.7196], ["O", 0.713, 0.7417, 0.7232], ["O", 0.8927, 0.3726, 0.8065], ["Si", 0.1049, 0.8283, 0.819], ["O", 0.4689, 0.8399, 0.8984], ["O", 0.0779, 0.6734, 0.8111], ["O", 0.7674, 0.0845, 0.8121], ["O", 0.0693, 0.9201, 0.7964], ["O", 0.1881, 0.8444, 0.9589], ["O", 0.4819, 0.5617, 0.7916], ["Sm", 0.2986, 0.3937, 0.7336], ["O", 0.7967, 0.1272, 0.962], ["Sm", 0.1907, 0.0297, 0.6768], ["Sm", 0.5366, 0.9723, 0.8104], ["Sm", 0.1088, 0.0423, 0.7493], ["O", 0.4962, 0.4099, 0.7249], ["Sm", 0.0283, 0.5289, 0.8542], ["O", 0.4388, 0.8877, 0.7168], ["O", 0.2701, 0.2319, 0.7753], ["O", 0.3194, 0.128, 0.9634], ["O", 0.0215, 0.1937, 0.9097], ["O", 0.6742, 0.334, 0.9593], ["O", 0.3577, 0.6397, 0.6472], ["O", 0.8338, 0.6552, 0.9589], ["O", 0.5619, 0.3481, 0.8851], ["Sm", 0.71, 0.9172, 0.7405], ["Si", 0.3322, 0.4982, 0.9477], ["O", 0.7525, 0.4407, 0.712], ["Sm", 0.6112, 0.9679, 0.9335], ["Si", 0.5644, 0.7126, 0.8072], ["Sm", 0.0025, 0.2174, 0.6803], ["O", 0.2683, 0.9364, 0.8289], ["O", 0.7848, 0.4608, 0.8427], ["Sm", 0.2758, 0.7476, 0.6736], ["O", 0.9303, 0.4512, 0.8976], ["O", 0.6137, 0.8433, 0.7841], ["Si", 0.7454, 0.3909, 0.8096], ["O", 0.4651, 0.9908, 0.9627], ["O", 0.0039, 0.4957, 0.9577], ["Sm", 0.8956, 0.5183, 0.6714], ["O", 0.0885, 0.6696, 0.7029], ["O", 0.9451, 0.662, 0.7484], ["O", 0.8119, 0.6211, 0.9051], ["O", 0.0067, 0.9946, 0.9592], ["Sm", 0.5286, 0.2924, 0.6887], ["O", 0.1738, 0.8528, 0.6527], ["O", 0.3401, 0.0283, 0.9161], ["Sm", 0.1715, 0.1454, 0.9298], ["Sm", 0.6887, 0.2444, 0.8713], ["Sm", 0.6417, 0.4623, 0.9331], ["Sm", 0.0178, 0.6397, 0.9243], ["Sm", 0.375, 0.1511, 0.803], ["O", 0.9071, 0.9976, 0.763], ["Sm", 0.819, 0.8311, 0.6794], ["O", 0.3523, 0.08, 0.7153], ["O", 0.0364, 0.2275, 0.8131], ["O", 0.0279, 0.8784, 0.7112], ["Sm", 0.6505, 0.0316, 0.6739], ["O", 0.4756, 0.4894, 0.9581], ["O", 0.061, 0.9298, 0.9023], ["Si", 0.3281, 0.9939, 0.9501], ["O", 0.7138, 0.7416, 0.8215], ["O", 0.4731, 0.7495, 0.8303], ["O", 0.0723, 0.5467, 0.6488], ["O", 0.6865, 0.3487, 0.6535], ["Si", 0.3764, 0.9698, 0.7357], ["O", 0.647, 0.1774, 0.7089], ["O", 0.4403, 0.0245, 0.7691], ["Sm", 0.9128, 0.2917, 0.9311], ["O", 0.4566, 0.9437, 0.6508], ["O", 0.151, 0.1912, 0.7129], ["Sm", 0.375, 0.6397, 0.8766]]}, "structure_after_r2scan": {"lattice_angstrom": [[9.567, 5.524, 0.0], [-9.567, 5.524, 0.0], [0.0, 0.0, 45.876]], "sites_fractional": [["Ga", 0.0138, 0.5035, 0.6115], ["Ga", 0.1645, 0.8343, 0.6117], ["Ga", 0.9978, 0.0039, 0.612], ["Ga", 0.1705, 0.3343, 0.608], ["Ga", 0.3381, 0.6656, 0.6065], ["Ga", 0.3398, 0.1727, 0.6116], ["Ga", 0.5029, 0.5009, 0.6126], ["Ga", 0.6646, 0.8394, 0.6112], ["Ga", 0.4846, 0.9882, 0.6109], ["Ga", 0.6691, 0.3309, 0.6138], ["Ga", 0.8327, 0.6698, 0.6131], ["Ga", 0.8379, 0.1705, 0.6073], ["N", 0.1727, 0.6731, 0.5965], ["N", 0.3283, 0.0018, 0.5969], ["N", 0.1688, 0.1658, 0.5975], ["N", 0.3388, 0.4982, 0.5953], ["N", 0.5003, 0.8344, 0.5953], ["N", 0.5073, 0.3382, 0.5982], ["N", 0.6659, 0.6694, 0.5987], ["N", 0.8346, 0.001, 0.5961], ["N", 0.6598, 0.1608, 0.5984], ["N", 0.8385, 0.5012, 0.5999], ["N", 0.998, 0.8354, 0.5982], ["N", 0.0068, 0.3381, 0.5953], ["Ga", 0.1668, 0.6678, 0.5545], ["Ga", 0.3324, 0.0001, 0.555], ["Ga", 0.1668, 0.1655, 0.555], ["Ga", 0.3347, 0.4994, 0.5538], ["Ga", 0.5011, 0.8345, 0.5539], ["Ga", 0.5014, 0.3344, 0.5555], ["Ga", 0.6664, 0.6669, 0.5558], ["Ga", 0.8338, 0.9994, 0.5544], ["Ga", 0.6644, 0.1659, 0.5555], ["Ga", 0.8339, 0.5002, 0.5563], ["Ga", 0.9995, 0.8336, 0.5556], ["Ga", 0.0013, 0.3348, 0.5538], ["N", 0.0, 0.5, 0.541], ["N", 0.1667, 0.8333, 0.541], ["N", 0.0, 0.0, 0.541], ["N", 0.1667, 0.3333, 0.541], ["N", 0.3333, 0.6667, 0.541], ["N", 0.3333, 0.1667, 0.541], ["N", 0.5, 0.5, 0.541], ["N", 0.6667, 0.8333, 0.541], ["N", 0.5, 0.0, 0.541], ["N", 0.6667, 0.3333, 0.541], ["N", 0.8333, 0.6667, 0.541], ["N", 0.8333, 0.1667, 0.541], ["Ga", 0.0, 0.5, 0.4984], ["Ga", 0.1667, 0.8333, 0.4984], ["Ga", 0.0, 0.0, 0.4984], ["Ga", 0.1667, 0.3333, 0.4984], ["Ga", 0.3333, 0.6667, 0.4984], ["Ga", 0.3333, 0.1667, 0.4984], ["Ga", 0.5, 0.5, 0.4984], ["Ga", 0.6667, 0.8333, 0.4984], ["Ga", 0.5, 0.0, 0.4984], ["Ga", 0.6667, 0.3333, 0.4984], ["Ga", 0.8333, 0.6667, 0.4984], ["Ga", 0.8333, 0.1667, 0.4984], ["N", 0.1667, 0.6667, 0.4844], ["N", 0.3333, 1.0, 0.4844], ["N", 0.1667, 0.1667, 0.4844], ["N", 0.3333, 0.5, 0.4844], ["N", 0.5, 0.8333, 0.4844], ["N", 0.5, 0.3333, 0.4844], ["N", 0.6667, 0.6667, 0.4844], ["N", 0.8333, 1.0, 0.4844], ["N", 0.6667, 0.1667, 0.4844], ["N", 0.8333, 0.5, 0.4844], ["N", 0.0, 0.8333, 0.4844], ["N", 1.0, 0.3333, 0.4844], ["Ga", 0.1667, 0.6667, 0.4418], ["Ga", 0.3333, 1.0, 0.4418], ["Ga", 0.1667, 0.1667, 0.4418], ["Ga", 0.3333, 0.5, 0.4418], ["Ga", 0.5, 0.8333, 0.4418], ["Ga", 0.5, 0.3333, 0.4418], ["Ga", 0.6667, 0.6667, 0.4418], ["Ga", 0.8333, 1.0, 0.4418], ["Ga", 0.6667, 0.1667, 0.4418], ["Ga", 0.8333, 0.5, 0.4418], ["Ga", 0.0, 0.8333, 0.4418], ["Ga", 1.0, 0.3333, 0.4418], ["N", 0.0, 0.5, 0.4278], ["N", 0.1667, 0.8333, 0.4278], ["N", 0.0, 0.0, 0.4278], ["N", 0.1667, 0.3333, 0.4278], ["N", 0.3333, 0.6667, 0.4278], ["N", 0.3333, 0.1667, 0.4278], ["N", 0.5, 0.5, 0.4278], ["N", 0.6667, 0.8333, 0.4278], ["N", 0.5, 0.0, 0.4278], ["N", 0.6667, 0.3333, 0.4278], ["N", 0.8333, 0.6667, 0.4278], ["N", 0.8333, 0.1667, 0.4278], ["Ga", 0.0, 0.5, 0.3851], ["Ga", 0.1667, 0.8333, 0.3851], ["Ga", 0.0, 0.0, 0.3851], ["Ga", 0.1667, 0.3333, 0.3851], ["Ga", 0.3333, 0.6667, 0.3851], ["Ga", 0.3333, 0.1667, 0.3851], ["Ga", 0.5, 0.5, 0.3851], ["Ga", 0.6667, 0.8333, 0.3851], ["Ga", 0.5, 0.0, 0.3851], ["Ga", 0.6667, 0.3333, 0.3851], ["Ga", 0.8333, 0.6667, 0.3851], ["Ga", 0.8333, 0.1667, 0.3851], ["N", 0.1667, 0.6667, 0.3712], ["N", 0.3333, 1.0, 0.3712], ["N", 0.1667, 0.1667, 0.3712], ["N", 0.3333, 0.5, 0.3712], ["N", 0.5, 0.8333, 0.3712], ["N", 0.5, 0.3333, 0.3712], ["N", 0.6667, 0.6667, 0.3712], ["N", 0.8333, 1.0, 0.3712], ["N", 0.6667, 0.1667, 0.3712], ["N", 0.8333, 0.5, 0.3712], ["N", 0.0, 0.8333, 0.3712], ["N", 1.0, 0.3333, 0.3712], ["H", 0.3333, 1.0, 0.349], ["H", 0.1667, 0.1667, 0.349], ["H", 0.3333, 0.5, 0.349], ["H", 0.5, 0.8333, 0.349], ["H", 0.6667, 0.6667, 0.349], ["H", 0.6667, 0.1667, 0.349], ["H", 0.8333, 0.5, 0.349], ["H", 0.0, 0.8333, 0.349], ["H", 1.0, 0.3333, 0.349], ["Ga", 0.9995, 0.4992, 0.9986], ["Ga", 0.165, 0.8319, 0.0011], ["Ga", 0.9994, 0.9977, 0.0001], ["Ga", 0.1655, 0.3331, 0.0021], ["Ga", 0.3336, 0.6667, 0.0015], ["Ga", 0.3323, 0.1673, 0.0052], ["Ga", 0.4964, 0.4989, 0.001], ["Ga", 0.6673, 0.8312, 0.9978], ["Ga", 0.4977, 0.0019, 0.0042], ["Ga", 0.6708, 0.3318, 0.9992], ["Ga", 0.8335, 0.6638, 0.9994], ["Ga", 0.8246, 0.1549, 0.0011], ["N", 0.1661, 0.6659, 0.0138], ["N", 0.3288, 0.9971, 0.0166], ["N", 0.1632, 0.1661, 0.0151], ["N", 0.3325, 0.4992, 0.0156], ["N", 0.5024, 0.8343, 0.0136], ["N", 0.5034, 0.3356, 0.0139], ["N", 0.6653, 0.6645, 0.0131], ["N", 0.8318, 0.9925, 0.0146], ["N", 0.6644, 0.1667, 0.0156], ["N", 0.8348, 0.4996, 0.0141], ["N", 0.9989, 0.8308, 0.014], ["N", 0.9952, 0.3291, 0.0131], ["Ga", 0.166, 0.6663, 0.0565], ["Ga", 0.3322, 0.9987, 0.0582], ["Ga", 0.1649, 0.1662, 0.0573], ["Ga", 0.3335, 0.4998, 0.0575], ["Ga", 0.5013, 0.8332, 0.0565], ["Ga", 0.5022, 0.3349, 0.0567], ["Ga", 0.6671, 0.6671, 0.056], ["Ga", 0.8329, 0.9985, 0.0565], ["Ga", 0.667, 0.1678, 0.0573], ["Ga", 0.8338, 0.5003, 0.0562], ["Ga", 0.9995, 0.8329, 0.0564], ["Ga", 0.9989, 0.3331, 0.0561], ["N", 0.0, 0.5, 0.0706], ["N", 0.1667, 0.8333, 0.0706], ["N", 0.0, 0.0, 0.0706], ["N", 0.1667, 0.3333, 0.0706], ["N", 0.3333, 0.6667, 0.0706], ["N", 0.3333, 0.1667, 0.0706], ["N", 0.5, 0.5, 0.0706], ["N", 0.6667, 0.8333, 0.0706], ["N", 0.5, 0.0, 0.0706], ["N", 0.6667, 0.3333, 0.0706], ["N", 0.8333, 0.6667, 0.0706], ["N", 0.8333, 0.1667, 0.0706], ["Ga", 0.0, 0.5, 0.1132], ["Ga", 0.1667, 0.8333, 0.1132], ["Ga", 0.0, 0.0, 0.1132], ["Ga", 0.1667, 0.3333, 0.1132], ["Ga", 0.3333, 0.6667, 0.1132], ["Ga", 0.3333, 0.1667, 0.1132], ["Ga", 0.5, 0.5, 0.1132], ["Ga", 0.6667, 0.8333, 0.1132], ["Ga", 0.5, 0.0, 0.1132], ["Ga", 0.6667, 0.3333, 0.1132], ["Ga", 0.8333, 0.6667, 0.1132], ["Ga", 0.8333, 0.1667, 0.1132], ["N", 0.1667, 0.6667, 0.1272], ["N", 0.3333, 1.0, 0.1272], ["N", 0.1667, 0.1667, 0.1272], ["N", 0.3333, 0.5, 0.1272], ["N", 0.5, 0.8333, 0.1272], ["N", 0.5, 0.3333, 0.1272], ["N", 0.6667, 0.6667, 0.1272], ["N", 0.8333, 1.0, 0.1272], ["N", 0.6667, 0.1667, 0.1272], ["N", 0.8333, 0.5, 0.1272], ["N", 0.0, 0.8333, 0.1272], ["N", 1.0, 0.3333, 0.1272], ["Ga", 0.1667, 0.6667, 0.1698], ["Ga", 0.3333, 1.0, 0.1698], ["Ga", 0.1667, 0.1667, 0.1698], ["Ga", 0.3333, 0.5, 0.1698], ["Ga", 0.5, 0.8333, 0.1698], ["Ga", 0.5, 0.3333, 0.1698], ["Ga", 0.6667, 0.6667, 0.1698], ["Ga", 0.8333, 1.0, 0.1698], ["Ga", 0.6667, 0.1667, 0.1698], ["Ga", 0.8333, 0.5, 0.1698], ["Ga", 0.0, 0.8333, 0.1698], ["Ga", 1.0, 0.3333, 0.1698], ["N", 0.0, 0.5, 0.1838], ["N", 0.1667, 0.8333, 0.1838], ["N", 0.0, 0.0, 0.1838], ["N", 0.1667, 0.3333, 0.1838], ["N", 0.3333, 0.6667, 0.1838], ["N", 0.3333, 0.1667, 0.1838], ["N", 0.5, 0.5, 0.1838], ["N", 0.6667, 0.8333, 0.1838], ["N", 0.5, 0.0, 0.1838], ["N", 0.6667, 0.3333, 0.1838], ["N", 0.8333, 0.6667, 0.1838], ["N", 0.8333, 0.1667, 0.1838], ["Ga", 0.0, 0.5, 0.2265], ["Ga", 0.1667, 0.8333, 0.2265], ["Ga", 0.0, 0.0, 0.2265], ["Ga", 0.1667, 0.3333, 0.2265], ["Ga", 0.3333, 0.6667, 0.2265], ["Ga", 0.3333, 0.1667, 0.2265], ["Ga", 0.5, 0.5, 0.2265], ["Ga", 0.6667, 0.8333, 0.2265], ["Ga", 0.5, 0.0, 0.2265], ["Ga", 0.6667, 0.3333, 0.2265], ["Ga", 0.8333, 0.6667, 0.2265], ["Ga", 0.8333, 0.1667, 0.2265], ["N", 0.1667, 0.6667, 0.2404], ["N", 0.3333, 1.0, 0.2404], ["N", 0.1667, 0.1667, 0.2404], ["N", 0.3333, 0.5, 0.2404], ["N", 0.5, 0.8333, 0.2404], ["N", 0.5, 0.3333, 0.2404], ["N", 0.6667, 0.6667, 0.2404], ["N", 0.8333, 1.0, 0.2404], ["N", 0.6667, 0.1667, 0.2404], ["N", 0.8333, 0.5, 0.2404], ["N", 0.0, 0.8333, 0.2404], ["N", 1.0, 0.3333, 0.2404], ["H", 0.3333, 1.0, 0.2626], ["H", 0.1667, 0.1667, 0.2626], ["H", 0.3333, 0.5, 0.2626], ["H", 0.5, 0.8333, 0.2626], ["H", 0.6667, 0.6667, 0.2626], ["H", 0.6667, 0.1667, 0.2626], ["H", 0.8333, 0.5, 0.2626], ["H", 0.0, 0.8333, 0.2626], ["H", 1.0, 0.3333, 0.2626], ["O", 0.3076, 0.4986, 0.9148], ["O", 0.0326, 0.0401, 0.8479], ["O", 0.811, 0.0431, 0.6985], ["O", 0.688, 0.1425, 0.909], ["O", 0.473, 0.5291, 0.8675], ["Sm", 0.857, 0.9559, 0.8078], ["O", 0.1641, 0.4809, 0.7683], ["O", 0.8578, 0.2007, 0.6457], ["O", 0.9767, 0.7847, 0.8472], ["O", 0.2702, 0.2634, 0.8876], ["O", 0.9966, 0.022, 0.6527], ["O", 0.357, 0.1849, 0.6515], ["Sm", 0.6696, 0.5767, 0.7464], ["Si", 0.0425, 0.7693, 0.7262], ["O", 0.3412, 0.6446, 0.9622], ["Si", 0.9748, 0.9072, 0.8692], ["Sm", 0.0687, 0.2426, 0.8673], ["O", 0.2003, 0.3565, 0.6482], ["O", 0.1481, 0.6864, 0.8844], ["O", 0.4743, 0.4892, 0.6543], ["Sm", 0.9796, 0.5158, 0.7666], ["O", 0.4867, 0.0339, 0.8535], ["O", 0.8994, 0.3481, 0.7013], ["Si", 0.8682, 0.2319, 0.8207], ["O", 0.1604, 0.4665, 0.8493], ["Sm", 0.2474, 0.4289, 0.806], ["Sm", 0.7045, 0.6215, 0.8598], ["O", 0.8128, 0.8557, 0.8767], ["O", 0.8092, 0.2962, 0.7547], ["Si", 0.3344, 0.4992, 0.6612], ["O", 0.5784, 0.232, 0.8118], ["O", 0.7317, 0.4856, 0.7841], ["O", 0.1965, 0.3525, 0.9616], ["O", 0.8717, 0.2679, 0.8555], ["O", 0.2863, 0.5172, 0.6936], ["Sm", 0.8414, 0.8423, 0.9308], ["O", 0.6642, 0.8191, 0.9572], ["O", 0.1837, 0.8701, 0.7455], ["O", 0.3652, 0.3083, 0.8357], ["O", 0.6651, 0.876, 0.6499], ["O", 0.8223, 0.672, 0.6533], ["Sm", 0.2923, 0.9191, 0.879], ["Si", 0.4106, 0.3598, 0.8694], ["Si", 0.7644, 0.3048, 0.7223], ["O", 0.6805, 0.764, 0.7229], ["O", 0.8639, 0.3679, 0.8073], ["Si", 0.0789, 0.8206, 0.8161], ["O", 0.4306, 0.8397, 0.898], ["O", 0.0474, 0.665, 0.8086], ["O", 0.7353, 0.0811, 0.8148], ["O", 0.0444, 0.9164, 0.7947], ["O", 0.1858, 0.8573, 0.9597], ["O", 0.4714, 0.5615, 0.7807], ["Sm", 0.2888, 0.4138, 0.7358], ["O", 0.7767, 0.1114, 0.9634], ["Sm", 0.1763, 0.0215, 0.6743], ["Sm", 0.4958, 0.9612, 0.8096], ["Sm", 0.0807, 0.0491, 0.7479], ["O", 0.4822, 0.4242, 0.7227], ["Sm", 0.9891, 0.526, 0.8544], ["O", 0.4103, 0.8788, 0.7193], ["O", 0.2441, 0.2418, 0.7753], ["O", 0.3215, 0.1432, 0.9655], ["O", 0.9951, 0.181, 0.9116], ["O", 0.6893, 0.338, 0.9596], ["O", 0.3584, 0.6436, 0.6459], ["O", 0.834, 0.6629, 0.9591], ["O", 0.5423, 0.3563, 0.8853], ["Sm", 0.6779, 0.9531, 0.7378], ["Si", 0.3281, 0.5034, 0.9489], ["O", 0.732, 0.4343, 0.7156], ["Sm", 0.5826, 0.9494, 0.9336], ["Si", 0.5379, 0.7012, 0.8012], ["Sm", 0.0115, 0.2474, 0.6803], ["O", 0.2423, 0.9225, 0.826], ["O", 0.7506, 0.4565, 0.8415], ["Sm", 0.2782, 0.7471, 0.6764], ["O", 0.8821, 0.4487, 0.8997], ["O", 0.5915, 0.8464, 0.7831], ["Si", 0.7163, 0.3827, 0.8091], ["O", 0.459, 0.0011, 0.9642], ["O", 0.006, 0.5024, 0.9588], ["Sm", 0.8857, 0.5222, 0.673], ["O", 0.074, 0.6695, 0.706], ["O", 0.9187, 0.6769, 0.7481], ["O", 0.7917, 0.6381, 0.905], ["O", 0.0063, 0.9974, 0.9602], ["Sm", 0.5085, 0.2938, 0.6892], ["O", 0.1564, 0.8331, 0.6521], ["O", 0.337, 0.0498, 0.9181], ["Sm", 0.1715, 0.1614, 0.931], ["Sm", 0.6532, 0.2322, 0.8712], ["Sm", 0.6352, 0.461, 0.9328], ["Sm", 0.0037, 0.6475, 0.926], ["Sm", 0.3402, 0.1482, 0.8026], ["O", 0.8783, 0.0116, 0.7625], ["Sm", 0.7972, 0.8379, 0.6794], ["O", 0.3387, 0.0815, 0.7142], ["O", 0.008, 0.2269, 0.8137], ["O", 0.0075, 0.8783, 0.7093], ["Sm", 0.6604, 0.0766, 0.6683], ["O", 0.4686, 0.49, 0.9591], ["O", 0.0614, 0.9247, 0.8988], ["Si", 0.3248, 0.0081, 0.9517], ["O", 0.6811, 0.7259, 0.8175], ["O", 0.4199, 0.6968, 0.8237], ["O", 0.0589, 0.5248, 0.6504], ["O", 0.6766, 0.3249, 0.6543], ["Si", 0.3536, 0.9712, 0.7358], ["O", 0.6254, 0.1638, 0.7114], ["O", 0.4214, 0.0304, 0.7682], ["Sm", 0.8837, 0.2888, 0.9332], ["O", 0.4459, 0.9476, 0.6503], ["O", 0.1492, 0.2064, 0.7124], ["Sm", 0.3421, 0.6363, 0.8766]]}, "definitions": "The barrier for holes is the channel's valence edge less the insulator's, and that for electrons is the insulator's conduction edge less the channel's. By our own rule, the glass's valence edge passes over one filled level for every 20 anions, which in oxides usually puts it 0.2 to 0.7 eV under the highest, and with nitrogen can put it further. Its conduction edge passes over up to as many empty levels that are spread over fewer than ten atoms.", "run_times": ["r²SCAN and HSE06 on the channel's crystal in our DFT code (4 atoms): 11 s on 16 vCPUs (Intel Xeon).", "melt, quench and vibrations of the glass with PET-MAD, 6 runs (98 atoms): 965 to 2,039 s each on 4 vCPUs (AMD EPYC, Intel Xeon).", "r²SCAN relaxation of the glass in our DFT code, 6 runs (98 atoms): 148 to 1,023 s each on 16 vCPUs (Intel Xeon).", "levels of the glass in our DFT code, once with HSE06 and twice with dielectric-dependent PBE0, 6 runs (98 atoms): 251 to 638 s each on 16 vCPUs (Intel Xeon).", "melt and quench of the insulator on the channel with PET-MAD, 10 runs (283 atoms): 1,147 to 3,467 s each on 16 vCPUs (AMD EPYC).", "r²SCAN relaxation of the stack in our DFT code, 10 runs (373 atoms): 385 to 1,475 s each on 16 vCPUs (AMD EPYC, Intel Xeon)."]}